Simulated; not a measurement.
{"formula": "Cs2ZnGe3Se8", "space_group": "P2_12_12_1", "property": "a calculation that gave no result", "of": "the gap in a hybrid made for molecules, with unscreened exchange at long range", "method": {"name": "a long-range corrected hybrid, starting from the crystal as relaxed in r²SCAN+rVV10", "program": "The DFT code and perhaps", "settings": {"hybrid": "CAM-B3LYP"}, "in_general": "CAM-B3LYP (Yanai et al., 2004) and LC-ωPBE (Vydrov and Scuseria, 2006) lack a crystal's screening. Spin–orbit coupling and zero-point motion are left out. Allowing for those, in our tests CAM-B3LYP's gaps were 1 to 3 eV too wide in semiconductors and main-group oxides, and LC-ωPBE's 4 to 5, reaching 5 and 7 with partly filled d shells. CAM-B3LYP was within about 1 eV in alkali halides and alkaline-earth fluorides. The DFT code gives the levels and the moments. Our own scripts find the band edges, taking levels between the k-mesh's points from a like hybrid of shorter range."}, "notes": ["Its times may leave out other runs that it had begun."], "structure": {"cell": {"a": 7.578, "b": 12.493, "c": 17.674}, "sites": [["Cs", "4a", 0.2462, 0.1837, 0.3488], ["Cs", "4a", 0.2475, 0.1213, 0.9472], ["Zn", "4a", 0.0094, 0.9985, 0.6522], ["Ge", "4a", 0.009, 0.5196, 0.3474], ["Ge", "4a", 0.2368, 0.5519, 0.6782], ["Ge", "4a", 0.2373, 0.5622, 0.017], ["Se", "4a", 0.0037, 0.8947, 0.0478], ["Se", "4a", 0.0062, 0.902, 0.2612], ["Se", "4a", 0.0157, 0.115, 0.7647], ["Se", "4a", 0.0201, 0.1176, 0.5406], ["Se", "4a", 0.2374, 0.3662, 0.6422], ["Se", "4a", 0.2406, 0.1282, 0.1505], ["Se", "4a", 0.2402, 0.374, 0.8444], ["Se", "4a", 0.2401, 0.3766, 0.0521]], "relaxed_in": "r²SCAN+rVV10", "starting_structure": "a measured one from the Crystallography Open Database"}, "notes_on_the_results": {"notes": ["The run of CAM-B3LYP didn't finish."]}, "run_times": {"this_calculation": ["CAM-B3LYP single point (56 atoms, 4 k-points): 18 min on 32 vCPUs (AMD EPYC).", "The DFT code, double-range-separated hybrid single point with band energies, unfinished (56 atoms, 4 k-points, bands at 3 k-points): 10 h on 32 vCPUs (AMD EPYC).", "Together these used 330 vCPU-hours."]}}